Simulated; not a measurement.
{"material": "Au₅Sn on AlGaN₂(10-10)", "family": "contacts to nitride semiconductors", "design": {"semiconductor": "AlGaN2", "face": "(10-10)", "contact": "Au5Sn"}, "name": "Au₅Sn on AlGaN₂(10-10)", "semiconductor": "AlGaN2", "semiconductor_face": "(10-10)", "contact": "Au5Sn", "contact_structure": "relaxed from COD 1510571", "contact_space_group": "R32", "spin": "none, so any magnetic order is left out", "terminating_element": null, "segregated_element": null, "method": "Periodic cells of alternating semiconductor and contact, each with two interfaces and its own orientation of the contact, which takes the strain. The learned potential PET-MAD chose each cell's endings and arrangement. Our DFT code then relaxed all but the semiconductor's middle in r²SCAN (PAW, 480 eV). That build's own runs of the bulk crystals set its energies and levels against tables of the crystals' lattices, energies of formation and HSE06 band edges. Those tables and the comparison with measurements were made beforehand, with older builds of our DFT code. The potential searched cell 3 twice, on slabs with 6 and with 12 Å of the contact, and the first structure was kept unless the second was over 0.02 J/m² lower by that potential. A barrier joins r²SCAN's Fermi level to the bulk's HSE06 band edges through the electrostatic potential in that middle, with spin–orbit coupling in the valence edge. It is the named face's, and the interface energy is the mean of that face's and the opposite one's. The interface energy is against the bulk semiconductor and the strained contact, whose strain energy is the learned potential's, at the chemical potentials given, which are in the middle of any range that is left free, and against the pure element for any added atoms. That with no reservoir has each cell at the potentials that favour it least, of those that the two crystals allow with the difference between the two mixed elements held as given. A relaxation has settled once its forces are under 0.12 eV/Å and the next step promises under 0.03 eV, or once they are under 0.35 eV/Å and two steps have gained under 0.03 eV.", "check_against_measurements": {"summary": "This method failed its comparison with measurements on such contacts. Against published electron barriers of 13 contacts on GaN and AlN, it was 1.16 eV off (root mean square), though studies of n-type and p-type layers differ by more than that among themselves. Within one study, the difference between two contacts was 1.00 eV off, which is worse than the 0.42 eV of predicting none. AlGaN₂, BN, most compounds and interface energies are unchecked. That comparison came before the search was made to favour stoichiometric faces, and a rerun of most of its cases was still worse than predicting none. The calculated gaps of GaN and AlN are 3.15 and 5.61 eV, against a measured 3.43 (Liu et al., MRS Proceedings) and 6.02 (Physical Review B 82, 075208, 2010). So these values are this method's, and aren't known to be a real contact's.", "properties": {}}, "notes": ["this face is nonpolar, but the ordered crystal's two sides differ, so the barrier is one side's, and is rough, as the potential's slope in the semiconductor's middle is followed in a straight line to the face", "every interface is clean and at 0 K; the search lets the outer 3 to 4 Å of each crystal mix, which for a reactive metal can take up most or all of the contact, as that may be only 11 Å thick", "the search is short and can miss the lowest arrangement, and the barriers have no image lowering or band bending", "the k-mesh is shifted to leave out the zone's centre, so states at a band's very edge aren't sampled; a negative barrier means that the Fermi level lies in the band, and its size is rough", "VASP supplied the band edges' small steps from the k-mesh to the true extrema, and the spin–orbit shift", "the two mixed elements' chemical potentials differ as the energies of formation of AlN and GaN do, or as nearly as the contact allows", "in choosing the cells, any more or less N than a stoichiometric face has was priced at whichever end of the semiconductor's range of chemical potentials favours it least", "AlGaN₂ is an ordered crystal, which stands for the alloy with equal parts"], "caution": "Some of these results are doubtful; see the notes after them.", "electron_barrier_eV": 1.81, "hole_barrier_eV": 2.37, "hse06_band_gap_eV": 4.18, "interface_energy_J_per_m2": 1.2, "interface_energy_with_no_reservoir_J_per_m2": 1.25, "values_are": "means over the cells", "cells_without_a_result": 0, "barrier_standard_error_eV": 0.14, "barrier_standard_error_is": "from the 0.27 eV by which such a contact's cells usually scatter", "chemical_potentials_against_the_elements_eV": {"Al": -2.6, "Ga": -0.65, "N": -0.65, "Au": -0.02, "Sn": -0.09}, "cells": [{"contact_face": "(0001)", "contact_strains_percent": [6.3, -0.5], "area_angstrom2": 48.1, "formula": "Al27Au32Ga27N54Sn10", "electron_barrier_eV": 1.87, "hole_barrier_eV": 2.31, "interface_energy_J_per_m2": 1.24, "rough_electron_barrier_at_the_opposite_face_eV": 1.95, "k_mesh": [6, 4, 1], "largest_force_eV_per_angstrom": 0.065, "relaxation_settled": true, "thickest_mixed_layer_angstrom": 0.0, "contact_atoms": 42, "contact_atoms_over_3.6_angstrom_from_the_semiconductors": 30, "structure_from_the_learned_potential": {"lattice_angstrom": [[0.0, 5.098, 0.0], [-9.436, 0.0, 0.0], [-4.659, -1.822, 41.768]], "species": ["Au", "Au", "Au", "Au", "Au", "Au", "Au", "Au", "Au", "Au", "Sn", "Sn", "N", "N", "Al", "Al", "Al", "N", "Ga", "Ga", "Ga", "N", "N", "N", "N", "N", "N", "Al", "Al", "Al", "N", "N", "N", "Ga", "Ga", "Ga", "Al", "N", "Al", "N", "Al", "N", "Ga", "N", "Ga", "N", "Ga", "N", "Al", "N", "Al", "N", "Al", "N", "Ga", "N", "Ga", "N", "Ga", "N", "Al", "N", "Al", "N", "Al", "N", "Ga", "N", "Ga", "N", "Ga", "N", "Al", "N", "Al", "N", "Al", "N", "Ga", "N", "Ga", "N", "Ga", "N", "Al", "N", "Al", "N", "Al", "N", "Ga", "N", "Ga", "N", "Ga", "N", "Al", "Al", "Al", "N", "N", "N", "N", "N", "N", "Ga", "Ga", "Ga", "Al", "Al", "Al", "N", "N", "N", "N", "N", "N", "Ga", "Ga", "Ga", "Sn", "Sn", "Sn", "Au", "Au", "Au", "Sn", "Au", "Au", "Au", "Au", "Au", "Au", "Au", "Sn", "Sn", "Au", "Au", "Au", "Au", "Au", "Au", "Au", "Au", "Au", "Au", "Sn", "Sn", "Au", "Au"], "cartesian_positions_angstrom": [[-4.756, 2.118, -15.992], [-7.947, 2.139, -15.982], [-3.191, 4.687, -15.977], [-1.444, 2.117, -15.97], [-6.219, 4.669, -15.948], [-0.016, 4.635, -15.928], [-7.862, 0.347, -13.611], [-1.582, 0.352, -13.604], [-4.703, 0.44, -13.574], [-0.002, 2.87, -13.554], [-3.022, 2.857, -13.514], [-6.417, 2.84, -13.5], [-3.147, 3.214, -11.366], [-6.293, 3.215, -11.36], [-9.434, 5.079, -11.331], [-6.289, 5.094, -11.318], [-3.15, 5.093, -11.314], [-9.437, 3.221, -11.325], [-4.718, 2.544, -10.465], [-1.564, 2.548, -10.462], [-7.875, 2.547, -10.459], [-1.576, 0.593, -10.436], [-7.86, 0.593, -10.433], [-4.72, 0.59, -10.418], [-4.719, 3.207, -8.648], [-1.578, 3.207, -8.64], [-7.86, 3.208, -8.638], [-1.572, 5.097, -8.602], [-7.863, 5.097, -8.6], [-4.718, 5.097, -8.59], [-0.0, 0.582, -7.72], [-3.145, 0.581, -7.716], [-6.292, 0.581, -7.715], [-0.001, 2.548, -7.72], [-3.146, 2.546, -7.718], [-6.291, 2.546, -7.718], [-6.291, 0.007, -5.89], [-6.29, 3.211, -5.91], [-3.144, 0.007, -5.891], [-3.147, 3.211, -5.91], [-9.436, 0.008, -5.893], [-9.437, 3.211, -5.91], [-7.864, 2.55, -4.994], [-7.864, 0.584, -4.994], [-4.718, 2.55, -4.994], [-4.718, 0.584, -4.994], [-1.573, 2.55, -4.994], [-1.573, 0.584, -4.994], [-4.718, 0.012, -3.178], [-4.718, 3.217, -3.178], [-1.573, 0.012, -3.178], [-1.573, 3.217, -3.178], [-7.864, 0.012, -3.178], [-7.864, 3.217, -3.178], [-6.291, 2.55, -2.27], [-6.291, 0.584, -2.27], [-3.145, 2.55, -2.27], [-3.145, 0.584, -2.27], [-9.436, 2.55, -2.27], [-9.436, 0.584, -2.27], [-3.145, 0.012, -0.454], [-3.145, 3.217, -0.454], [-9.436, 0.012, -0.454], [-9.436, 3.217, -0.454], [-6.291, 0.012, -0.454], [-6.291, 3.217, -0.454], [-4.718, 2.55, 0.454], [-4.718, 0.584, 0.454], [-1.573, 2.55, 0.454], [-1.573, 0.584, 0.454], [-7.864, 2.55, 0.454], [-7.864, 0.584, 0.454], [-1.573, 0.012, 2.27], [-1.573, 3.217, 2.27], [-7.864, 0.012, 2.27], [-7.864, 3.217, 2.27], [-4.718, 0.012, 2.27], [-4.718, 3.217, 2.27], [-3.145, 2.55, 3.178], [-3.145, 0.584, 3.178], [-9.436, 2.55, 3.178], [-9.436, 0.584, 3.178], [-6.291, 2.55, 3.178], [-6.291, 0.584, 3.178], [-9.436, 0.012, 4.994], [-9.436, 3.217, 4.994], [-6.291, 0.012, 4.994], [-6.291, 3.217, 4.994], [-3.145, 0.012, 4.994], [-3.145, 3.217, 4.994], [-1.572, 2.554, 5.902], [-1.575, 0.589, 5.898], [-7.864, 2.554, 5.902], [-7.864, 0.59, 5.897], [-4.718, 2.553, 5.9], [-4.718, 0.589, 5.897], [-7.862, 5.114, 7.696], [-4.715, 5.113, 7.697], [-1.576, 5.114, 7.698], [-4.716, 3.218, 7.734], [-1.573, 3.218, 7.74], [-7.863, 3.218, 7.74], [-0.003, 0.59, 8.588], [-6.287, 0.59, 8.591], [-3.148, 0.588, 8.607], [-6.287, 2.551, 8.631], [-3.146, 2.55, 8.635], [0.0, 2.55, 8.637], [-0.003, 5.115, 10.38], [-6.287, 5.115, 10.385], [-3.149, 5.112, 10.408], [-6.28, 3.232, 10.484], [-3.147, 3.229, 10.487], [-9.436, 3.232, 10.5], [-7.866, 0.629, 11.187], [-1.57, 0.619, 11.223], [-4.725, 0.61, 11.246], [-7.851, 2.567, 11.39], [-4.712, 2.56, 11.398], [-1.577, 2.564, 11.397], [-7.928, 0.22, 13.313], [-1.431, 0.231, 13.357], [-4.855, 0.217, 13.389], [-4.644, 2.765, 14.03], [-1.774, 2.793, 14.003], [-7.593, 2.785, 14.014], [-9.379, 1.785, 16.157], [-4.664, 4.454, 16.402], [-6.202, 1.914, 16.404], [-3.169, 1.914, 16.4], [-7.673, 4.426, 16.412], [-1.683, 4.406, 16.41], [-6.236, 3.649, 18.802], [-1.518, 1.116, 18.654], [-4.666, 1.085, 18.756], [-9.389, 3.672, 18.743], [-3.098, 3.647, 18.845], [-7.826, 1.118, 18.705], [-4.697, 2.893, 21.121], [-9.413, 0.328, 21.062], [-1.504, 2.818, 21.094], [-6.276, 0.29, 21.099], [-3.022, 0.316, 21.111], [-7.787, 2.834, 21.105], [-4.667, 1.126, 23.374], [-9.381, 3.656, 23.391], [-3.085, 3.621, 23.49], [-7.798, 1.069, 23.477], [-1.526, 1.11, 23.48], [-6.237, 3.659, 23.495]]}, "structure_relaxed_in_r2scan": {"lattice_angstrom": [[0.0, 5.098, 0.0], [-9.436, 0.0, 0.0], [-4.667, -1.91, 41.739]], "species": ["Au", "Au", "Au", "Au", "Au", "Au", "Au", "Au", "Au", "Au", "Sn", "Sn", "N", "N", "Al", "Al", "Al", "N", "Ga", "Ga", "Ga", "N", "N", "N", "N", "N", "N", "Al", "Al", "Al", "N", "N", "N", "Ga", "Ga", "Ga", "Al", "N", "Al", "N", "Al", "N", "Ga", "N", "Ga", "N", "Ga", "N", "Al", "N", "Al", "N", "Al", "N", "Ga", "N", "Ga", "N", "Ga", "N", "Al", "N", "Al", "N", "Al", "N", "Ga", "N", "Ga", "N", "Ga", "N", "Al", "N", "Al", "N", "Al", "N", "Ga", "N", "Ga", "N", "Ga", "N", "Al", "N", "Al", "N", "Al", "N", "Ga", "N", "Ga", "N", "Ga", "N", "Al", "Al", "Al", "N", "N", "N", "N", "N", "N", "Ga", "Ga", "Ga", "Al", "Al", "Al", "N", "N", "N", "N", "N", "N", "Ga", "Ga", "Ga", "Sn", "Sn", "Sn", "Au", "Au", "Au", "Sn", "Au", "Au", "Au", "Au", "Au", "Au", "Au", "Sn", "Sn", "Au", "Au", "Au", "Au", "Au", "Au", "Au", "Au", "Au", "Au", "Sn", "Sn", "Au", "Au"], "cartesian_positions_angstrom": [[-4.747, 2.349, -15.927], [-7.969, 2.17, -15.978], [-3.219, 4.873, -16.091], [-1.456, 2.194, -15.938], [-6.202, 4.877, -16.027], [-0.014, 4.671, -15.886], [-7.809, 0.361, -13.63], [-1.638, 0.366, -13.63], [-4.692, 0.461, -13.597], [-0.005, 2.854, -13.521], [-3.002, 2.924, -13.533], [-6.464, 2.906, -13.524], [-3.142, 3.229, -11.351], [-6.294, 3.23, -11.352], [-9.434, 5.097, -11.348], [-6.294, 5.111, -11.327], [-3.146, 5.109, -11.321], [-9.436, 3.239, -11.316], [-4.718, 2.557, -10.474], [-1.564, 2.56, -10.465], [-7.872, 2.56, -10.463], [-1.57, 0.605, -10.424], [-7.866, 0.605, -10.419], [-4.72, 0.603, -10.412], [-4.719, 3.213, -8.639], [-1.575, 3.214, -8.629], [-7.861, 3.215, -8.628], [-1.57, 5.106, -8.61], [-7.866, 5.107, -8.608], [-4.719, 5.105, -8.603], [-0.0, 0.587, -7.709], [-3.145, 0.586, -7.71], [-6.292, 0.586, -7.708], [-0.0, 2.551, -7.723], [-3.147, 2.55, -7.725], [-6.29, 2.55, -7.724], [-6.291, 0.008, -5.897], [-6.29, 3.211, -5.903], [-3.145, 0.008, -5.898], [-3.146, 3.211, -5.904], [-9.436, 0.008, -5.898], [-9.436, 3.212, -5.902], [-7.864, 2.55, -4.994], [-7.864, 0.584, -4.994], [-4.718, 2.55, -4.994], [-4.718, 0.584, -4.994], [-1.573, 2.55, -4.994], [-1.573, 0.584, -4.994], [-4.718, 0.012, -3.178], [-4.718, 3.217, -3.178], [-1.573, 0.012, -3.178], [-1.573, 3.217, -3.178], [-7.864, 0.012, -3.178], [-7.864, 3.217, -3.178], [-6.291, 2.55, -2.27], [-6.291, 0.584, -2.27], [-3.145, 2.55, -2.27], [-3.145, 0.584, -2.27], [-9.436, 2.55, -2.27], [-9.436, 0.584, -2.27], [-3.145, 0.012, -0.454], [-3.145, 3.217, -0.454], [-9.436, 0.012, -0.454], [-9.436, 3.217, -0.454], [-6.291, 0.012, -0.454], [-6.291, 3.217, -0.454], [-4.718, 2.55, 0.454], [-4.718, 0.584, 0.454], [-1.573, 2.55, 0.454], [-1.573, 0.584, 0.454], [-7.864, 2.55, 0.454], [-7.864, 0.584, 0.454], [-1.573, 0.012, 2.27], [-1.573, 3.217, 2.27], [-7.864, 0.012, 2.27], [-7.864, 3.217, 2.27], [-4.718, 0.012, 2.27], [-4.718, 3.217, 2.27], [-3.145, 2.55, 3.178], [-3.145, 0.584, 3.178], [-9.436, 2.55, 3.178], [-9.436, 0.584, 3.178], [-6.291, 2.55, 3.178], [-6.291, 0.584, 3.178], [-9.436, 0.012, 4.994], [-9.436, 3.217, 4.994], [-6.291, 0.012, 4.994], [-6.291, 3.217, 4.994], [-3.145, 0.012, 4.994], [-3.145, 3.217, 4.994], [-1.573, 2.551, 5.907], [-1.573, 0.588, 5.89], [-7.864, 2.551, 5.907], [-7.863, 0.588, 5.89], [-4.718, 2.551, 5.905], [-4.718, 0.589, 5.889], [-7.863, 5.115, 7.699], [-4.717, 5.114, 7.698], [-1.574, 5.115, 7.699], [-4.718, 3.219, 7.728], [-1.572, 3.219, 7.732], [-7.864, 3.219, 7.733], [-0.0, 0.597, 8.58], [-6.289, 0.594, 8.583], [-3.147, 0.594, 8.585], [-6.289, 2.55, 8.642], [-3.147, 2.551, 8.642], [-0.0, 2.553, 8.646], [-0.001, 5.122, 10.382], [-6.288, 5.116, 10.387], [-3.147, 5.117, 10.392], [-6.286, 3.232, 10.478], [-3.149, 3.234, 10.478], [-9.437, 3.237, 10.491], [-7.863, 0.634, 11.189], [-1.572, 0.635, 11.195], [-4.719, 0.621, 11.211], [-7.856, 2.576, 11.402], [-4.716, 2.569, 11.409], [-1.581, 2.577, 11.403], [-7.92, 0.26, 13.347], [-1.502, 0.266, 13.358], [-4.734, 0.235, 13.381], [-4.704, 2.782, 13.984], [-1.736, 2.823, 13.991], [-7.694, 2.815, 13.991], [-9.41, 1.784, 16.304], [-4.688, 4.534, 16.391], [-6.189, 1.969, 16.375], [-3.253, 1.971, 16.362], [-7.694, 4.427, 16.398], [-1.671, 4.367, 16.441], [-6.251, 3.706, 18.812], [-1.632, 1.138, 18.648], [-4.672, 1.131, 18.762], [-9.371, 3.678, 18.873], [-3.158, 3.705, 18.85], [-7.776, 1.15, 18.708], [-4.707, 2.901, 21.133], [-9.424, 0.446, 21.031], [-1.572, 2.84, 21.079], [-6.223, 0.32, 21.131], [-3.03, 0.307, 21.175], [-7.741, 2.865, 21.152], [-4.677, 1.228, 23.409], [-9.424, 3.778, 23.293], [-3.093, 3.677, 23.481], [-7.828, 1.089, 23.473], [-1.525, 1.196, 23.486], [-6.239, 3.741, 23.487]]}}, {"contact_face": "(0001)", "contact_strains_percent": [6.3, -0.5], "area_angstrom2": 48.1, "formula": "Al27Au31Ga27N54Sn10", "electron_barrier_eV": 1.81, "hole_barrier_eV": 2.37, "interface_energy_J_per_m2": 1.25, "rough_electron_barrier_at_the_opposite_face_eV": 1.76, "k_mesh": [6, 4, 1], "largest_force_eV_per_angstrom": 0.109, "relaxation_settled": true, "thickest_mixed_layer_angstrom": 0.0, "contact_atoms": 41, "contact_atoms_over_3.6_angstrom_from_the_semiconductors": 29, "structure_from_the_learned_potential": {"lattice_angstrom": [[0.0, 5.098, 0.0], [-9.436, 0.0, 0.0], [0.2, 1.206, 41.626]], "species": ["Au", "Au", "Au", "Sn", "Au", "Au", "Au", "Au", "Sn", "Sn", "Au", "N", "N", "Al", "Al", "Al", "N", "Ga", "Ga", "Ga", "N", "N", "N", "N", "N", "N", "Al", "Al", "Al", "N", "N", "N", "Ga", "Ga", "Ga", "Al", "N", "Al", "N", "Al", "N", "Ga", "N", "Ga", "N", "Ga", "N", "Al", "N", "Al", "N", "Al", "N", "Ga", "N", "Ga", "N", "Ga", "N", "Al", "N", "Al", "N", "Al", "N", "Ga", "N", "Ga", "N", "Ga", "N", "Al", "N", "Al", "N", "Al", "N", "Ga", "N", "Ga", "N", "Ga", "N", "Al", "N", "Al", "N", "Al", "N", "Ga", "N", "Ga", "N", "Ga", "N", "Al", "Al", "Al", "N", "N", "N", "N", "N", "N", "Ga", "Ga", "Ga", "Al", "Al", "Al", "N", "N", "N", "N", "N", "N", "Ga", "Ga", "Ga", "Au", "Sn", "Sn", "Au", "Au", "Sn", "Au", "Au", "Au", "Au", "Au", "Au", "Au", "Au", "Sn", "Sn", "Au", "Au", "Au", "Au", "Au", "Au", "Au", "Au", "Au", "Au", "Sn", "Sn", "Au", "Au"], "cartesian_positions_angstrom": [[-3.222, 0.801, -16.068], [-0.208, 0.766, -16.028], [-7.08, 4.097, -16.046], [-5.958, 1.53, -15.909], [-1.587, 3.361, -15.639], [-1.704, 0.476, -13.582], [-7.965, 0.308, -13.67], [-4.757, 0.326, -13.576], [-9.224, 2.79, -13.519], [-3.402, 2.877, -13.518], [-6.321, 2.896, -13.519], [-0.009, 3.212, -11.385], [-3.149, 3.215, -11.368], [-9.44, 5.094, -11.341], [-6.29, 5.082, -11.321], [-3.13, 5.094, -11.303], [-6.298, 3.224, -11.306], [-1.575, 2.543, -10.477], [-7.867, 2.548, -10.457], [-4.726, 2.551, -10.451], [-4.71, 0.596, -10.43], [-7.87, 0.592, -10.44], [-1.561, 0.588, -10.415], [-1.573, 3.205, -8.654], [-7.873, 3.208, -8.639], [-4.714, 3.209, -8.635], [-7.866, 5.098, -8.604], [-4.716, 5.098, -8.597], [-1.568, 5.095, -8.591], [-6.292, 0.582, -7.722], [-3.143, 0.58, -7.716], [-9.434, 0.58, -7.714], [-6.294, 2.549, -7.72], [-3.143, 2.546, -7.718], [-0.004, 2.545, -7.718], [-6.291, 0.009, -5.894], [-6.292, 3.212, -5.91], [-3.145, 0.008, -5.891], [-3.144, 3.211, -5.91], [-9.435, 0.008, -5.891], [-9.438, 3.211, -5.91], [-7.864, 2.55, -4.994], [-7.864, 0.584, -4.994], [-4.718, 2.55, -4.994], [-4.718, 0.584, -4.994], [-1.573, 2.55, -4.994], [-1.573, 0.584, -4.994], [-4.718, 0.012, -3.178], [-4.718, 3.217, -3.178], [-1.573, 0.012, -3.178], [-1.573, 3.217, -3.178], [-7.864, 0.012, -3.178], [-7.864, 3.217, -3.178], [-6.291, 2.55, -2.27], [-6.291, 0.584, -2.27], [-3.145, 2.55, -2.27], [-3.145, 0.584, -2.27], [-9.436, 2.55, -2.27], [-9.436, 0.584, -2.27], [-3.145, 0.012, -0.454], [-3.145, 3.217, -0.454], [-9.436, 0.012, -0.454], [-9.436, 3.217, -0.454], [-6.291, 0.012, -0.454], [-6.291, 3.217, -0.454], [-4.718, 2.55, 0.454], [-4.718, 0.584, 0.454], [-1.573, 2.55, 0.454], [-1.573, 0.584, 0.454], [-7.864, 2.55, 0.454], [-7.864, 0.584, 0.454], [-1.573, 0.012, 2.27], [-1.573, 3.217, 2.27], [-7.864, 0.012, 2.27], [-7.864, 3.217, 2.27], [-4.718, 0.012, 2.27], [-4.718, 3.217, 2.27], [-3.145, 2.55, 3.178], [-3.145, 0.584, 3.178], [-9.436, 2.55, 3.178], [-9.436, 0.584, 3.178], [-6.291, 2.55, 3.178], [-6.291, 0.584, 3.178], [-9.436, 0.012, 4.994], [-9.436, 3.217, 4.994], [-6.291, 0.012, 4.994], [-6.291, 3.217, 4.994], [-3.145, 0.012, 4.994], [-3.145, 3.217, 4.994], [-1.572, 2.554, 5.9], [-1.573, 0.589, 5.897], [-7.862, 2.553, 5.899], [-7.862, 0.589, 5.9], [-4.719, 2.553, 5.899], [-4.72, 0.589, 5.9], [-1.572, 5.114, 7.696], [-7.856, 5.114, 7.701], [-4.724, 5.114, 7.701], [-7.859, 3.219, 7.733], [-4.722, 3.219, 7.732], [-1.572, 3.218, 7.739], [-3.148, 0.59, 8.592], [-9.433, 0.59, 8.592], [-6.291, 0.587, 8.621], [-3.152, 2.549, 8.623], [-9.428, 2.549, 8.624], [-6.29, 2.548, 8.634], [-9.432, 5.115, 10.386], [-3.148, 5.116, 10.386], [-6.29, 5.11, 10.43], [-6.29, 3.226, 10.478], [-3.159, 3.232, 10.485], [-9.421, 3.231, 10.486], [-1.573, 0.639, 11.186], [-7.873, 0.61, 11.25], [-4.708, 0.61, 11.25], [-1.572, 2.55, 11.311], [-4.732, 2.561, 11.401], [-7.847, 2.561, 11.402], [-1.574, 5.138, 13.315], [-8.219, 0.24, 13.38], [-4.359, 0.245, 13.382], [-7.71, 2.798, 13.958], [-4.858, 2.803, 13.957], [-1.562, 2.645, 14.324], [-1.549, 4.889, 16.097], [-7.754, 4.63, 16.318], [-6.283, 2.045, 16.349], [-4.81, 4.62, 16.337], [-9.192, 2.109, 16.34], [-3.373, 2.113, 16.323], [-4.697, 1.309, 18.701], [-0.098, 3.984, 18.523], [-6.31, 3.871, 18.789], [-1.603, 1.418, 18.531], [-7.831, 1.321, 18.716], [-3.098, 3.931, 18.598], [-6.202, 2.005, 21.067], [-1.586, 4.754, 20.945], [-0.085, 2.246, 20.879], [-4.61, 4.659, 21.017], [-8.054, 4.696, 21.006], [-3.162, 2.213, 21.063], [-6.376, 3.856, 23.191], [-1.502, 1.354, 23.234], [-7.938, 1.4, 23.276], [-3.032, 3.98, 23.506], [-0.027, 3.94, 23.486], [-4.684, 1.183, 23.408]]}, "structure_relaxed_in_r2scan": {"lattice_angstrom": [[0.0, 5.098, 0.0], [-9.436, 0.0, 0.0], [0.182, 1.22, 41.61]], "species": ["Au", "Au", "Au", "Sn", "Au", "Au", "Au", "Au", "Sn", "Sn", "Au", "N", "N", "Al", "Al", "Al", "N", "Ga", "Ga", "Ga", "N", "N", "N", "N", "N", "N", "Al", "Al", "Al", "N", "N", "N", "Ga", "Ga", "Ga", "Al", "N", "Al", "N", "Al", "N", "Ga", "N", "Ga", "N", "Ga", "N", "Al", "N", "Al", "N", "Al", "N", "Ga", "N", "Ga", "N", "Ga", "N", "Al", "N", "Al", "N", "Al", "N", "Ga", "N", "Ga", "N", "Ga", "N", "Al", "N", "Al", "N", "Al", "N", "Ga", "N", "Ga", "N", "Ga", "N", "Al", "N", "Al", "N", "Al", "N", "Ga", "N", "Ga", "N", "Ga", "N", "Al", "Al", "Al", "N", "N", "N", "N", "N", "N", "Ga", "Ga", "Ga", "Al", "Al", "Al", "N", "N", "N", "N", "N", "N", "Ga", "Ga", "Ga", "Au", "Sn", "Sn", "Au", "Au", "Sn", "Au", "Au", "Au", "Au", "Au", "Au", "Au", "Au", "Sn", "Sn", "Au", "Au", "Au", "Au", "Au", "Au", "Au", "Au", "Au", "Au", "Sn", "Sn", "Au", "Au"], "cartesian_positions_angstrom": [[-3.221, 0.859, -16.173], [-0.283, 0.764, -16.058], [-7.2, 4.075, -16.065], [-5.961, 1.472, -15.958], [-1.658, 3.371, -15.635], [-1.772, 0.49, -13.578], [-8.014, 0.293, -13.678], [-4.778, 0.318, -13.602], [-9.236, 2.786, -13.549], [-3.419, 2.885, -13.506], [-6.328, 2.877, -13.533], [-0.003, 3.214, -11.398], [-3.148, 3.228, -11.358], [-9.432, 5.101, -11.343], [-6.281, 5.085, -11.323], [-3.105, 5.108, -11.301], [-6.295, 3.232, -11.305], [-1.569, 2.548, -10.48], [-7.862, 2.555, -10.466], [-4.725, 2.561, -10.454], [-4.699, 0.605, -10.428], [-7.858, 0.598, -10.431], [-1.543, 0.596, -10.39], [-1.569, 3.208, -8.647], [-7.871, 3.211, -8.636], [-4.713, 3.213, -8.626], [-7.861, 5.103, -8.61], [-4.712, 5.105, -8.605], [-1.561, 5.1, -8.589], [-6.287, 0.585, -7.716], [-3.14, 0.584, -7.709], [-9.427, 0.584, -7.704], [-6.292, 2.55, -7.724], [-3.14, 2.547, -7.722], [-0.001, 2.546, -7.721], [-6.291, 0.009, -5.896], [-6.292, 3.212, -5.908], [-3.145, 0.008, -5.892], [-3.144, 3.211, -5.907], [-9.434, 0.007, -5.891], [-9.437, 3.211, -5.906], [-7.864, 2.55, -4.994], [-7.864, 0.584, -4.994], [-4.718, 2.55, -4.994], [-4.718, 0.584, -4.994], [-1.573, 2.55, -4.994], [-1.573, 0.584, -4.994], [-4.718, 0.012, -3.178], [-4.718, 3.217, -3.178], [-1.573, 0.012, -3.178], [-1.573, 3.217, -3.178], [-7.864, 0.012, -3.178], [-7.864, 3.217, -3.178], [-6.291, 2.55, -2.27], [-6.291, 0.584, -2.27], [-3.145, 2.55, -2.27], [-3.145, 0.584, -2.27], [-9.436, 2.55, -2.27], [-9.436, 0.584, -2.27], [-3.145, 0.012, -0.454], [-3.145, 3.217, -0.454], [-9.436, 0.012, -0.454], [-9.436, 3.217, -0.454], [-6.291, 0.012, -0.454], [-6.291, 3.217, -0.454], [-4.718, 2.55, 0.454], [-4.718, 0.584, 0.454], [-1.573, 2.55, 0.454], [-1.573, 0.584, 0.454], [-7.864, 2.55, 0.454], [-7.864, 0.584, 0.454], [-1.573, 0.012, 2.27], [-1.573, 3.217, 2.27], [-7.864, 0.012, 2.27], [-7.864, 3.217, 2.27], [-4.718, 0.012, 2.27], [-4.718, 3.217, 2.27], [-3.145, 2.55, 3.178], [-3.145, 0.584, 3.178], [-9.436, 2.55, 3.178], [-9.436, 0.584, 3.178], [-6.291, 2.55, 3.178], [-6.291, 0.584, 3.178], [-9.436, 0.012, 4.994], [-9.436, 3.217, 4.994], [-6.291, 0.012, 4.994], [-6.291, 3.217, 4.994], [-3.145, 0.012, 4.994], [-3.145, 3.217, 4.994], [-1.573, 2.553, 5.906], [-1.573, 0.591, 5.891], [-7.864, 2.552, 5.906], [-7.862, 0.59, 5.894], [-4.718, 2.552, 5.906], [-4.72, 0.59, 5.894], [-1.574, 5.116, 7.699], [-7.86, 5.115, 7.704], [-4.725, 5.115, 7.703], [-7.863, 3.219, 7.733], [-4.721, 3.219, 7.732], [-1.574, 3.22, 7.736], [-3.151, 0.596, 8.582], [-9.434, 0.595, 8.584], [-6.292, 0.592, 8.609], [-3.15, 2.552, 8.64], [-9.435, 2.552, 8.641], [-6.292, 2.549, 8.643], [-9.44, 5.126, 10.39], [-3.148, 5.126, 10.389], [-6.293, 5.115, 10.426], [-6.294, 3.231, 10.477], [-3.155, 3.241, 10.484], [-9.431, 3.241, 10.487], [-1.576, 0.657, 11.171], [-7.875, 0.62, 11.24], [-4.712, 0.622, 11.237], [-1.576, 2.568, 11.367], [-4.731, 2.571, 11.402], [-7.855, 2.57, 11.404], [-1.587, 5.1, 13.287], [-8.179, 0.261, 13.388], [-4.423, 0.259, 13.388], [-7.759, 2.814, 13.948], [-4.841, 2.816, 13.94], [-1.543, 2.61, 14.329], [-1.562, 4.879, 16.047], [-7.746, 4.628, 16.267], [-6.277, 2.05, 16.33], [-4.828, 4.621, 16.317], [-9.163, 2.086, 16.363], [-3.398, 2.108, 16.312], [-4.697, 1.267, 18.688], [-0.133, 4.044, 18.444], [-6.338, 3.84, 18.783], [-1.614, 1.458, 18.476], [-7.767, 1.28, 18.701], [-3.1, 3.927, 18.565], [-6.159, 2.021, 21.043], [-1.573, 4.773, 20.878], [-0.086, 2.298, 20.75], [-4.629, 4.624, 20.984], [-8.088, 4.757, 21.001], [-3.128, 2.195, 21.001], [-6.381, 3.855, 23.175], [-1.458, 1.382, 23.144], [-7.945, 1.473, 23.226], [-2.942, 4.029, 23.401], [-0.003, 3.975, 23.493], [-4.682, 1.109, 23.36]]}}, {"contact_face": "(11-20)", "contact_strains_percent": [6.3, 5.1], "area_angstrom2": 48.1, "formula": "Al27Au26Ga27N54Sn8", "electron_barrier_eV": 1.75, "hole_barrier_eV": 2.43, "interface_energy_J_per_m2": 1.2, "rough_electron_barrier_at_the_opposite_face_eV": 1.64, "k_mesh": [4, 4, 1], "largest_force_eV_per_angstrom": 0.115, "relaxation_settled": true, "thickest_mixed_layer_angstrom": 0.0, "contact_atoms": 34, "contact_atoms_over_3.6_angstrom_from_the_semiconductors": 22, "structure_from_the_learned_potential": {"lattice_angstrom": [[3.145, 5.098, 0.0], [-6.291, 5.098, 0.0], [-2.261, 3.046, 38.76]], "species": ["Au", "Au", "Au", "Sn", "Au", "Au", "Au", "Au", "Au", "Sn", "Sn", "Au", "N", "N", "Al", "Al", "Al", "N", "Ga", "N", "N", "Ga", "N", "Ga", "N", "Al", "Al", "N", "N", "Al", "N", "N", "N", "Ga", "Ga", "Ga", "Al", "N", "Al", "N", "Al", "N", "Ga", "N", "Ga", "N", "Ga", "N", "Al", "N", "Al", "N", "Al", "N", "Ga", "N", "Ga", "N", "Ga", "N", "Al", "N", "Al", "N", "Al", "N", "Ga", "N", "Ga", "N", "Ga", "N", "Al", "N", "Al", "N", "Al", "N", "Ga", "N", "Ga", "N", "Ga", "N", "Al", "N", "Al", "N", "Al", "N", "Ga", "N", "Ga", "N", "Ga", "N", "Al", "Al", "Al", "N", "N", "N", "N", "N", "Ga", "Ga", "N", "Ga", "Al", "Al", "N", "N", "Al", "N", "N", "N", "N", "Ga", "Ga", "Ga", "Au", "Sn", "Sn", "Au", "Au", "Au", "Au", "Au", "Au", "Sn", "Au", "Au", "Au", "Sn", "Au", "Au", "Au", "Au", "Au", "Sn", "Au", "Au"], "cartesian_positions_angstrom": [[-0.677, 6.373, -16.776], [-4.608, 6.244, -16.553], [-1.132, 1.49, -16.278], [-3.023, 9.147, -15.932], [-2.624, 4.101, -16.079], [0.38, 3.937, -15.837], [-1.21, 5.223, -13.797], [-3.892, 5.73, -13.769], [1.534, 5.656, -13.543], [-0.2, 7.914, -13.563], [0.318, 2.495, -13.44], [-2.979, 8.441, -13.424], [0.026, 3.186, -11.379], [-3.143, 3.227, -11.399], [-0.001, 5.064, -11.341], [-3.154, 5.113, -11.344], [-3.194, 10.168, -11.234], [-3.134, 8.327, -11.244], [-1.578, 2.552, -10.488], [-1.568, 5.68, -10.459], [-4.737, 5.685, -10.448], [-1.547, 7.642, -10.452], [1.536, 5.695, -10.402], [-4.713, 7.635, -10.428], [-1.572, 3.208, -8.662], [-1.572, 5.1, -8.613], [-4.718, 5.093, -8.6], [-1.56, 8.301, -8.635], [1.568, 3.207, -8.621], [1.56, 5.097, -8.579], [-3.145, 5.678, -7.726], [-0.002, 0.579, -7.718], [-0.01, 5.681, -7.713], [-0.008, 2.545, -7.717], [0.007, 7.645, -7.716], [-3.139, 7.644, -7.716], [-3.144, 5.108, -5.893], [-3.143, 3.215, -5.908], [0.001, 0.007, -5.889], [-3.144, 8.309, -5.909], [-0.003, 5.106, -5.889], [-0.003, 3.212, -5.909], [-1.573, 7.647, -4.994], [-1.573, 5.681, -4.994], [1.573, 2.55, -4.994], [-4.718, 5.681, -4.994], [-1.573, 2.55, -4.994], [1.573, 5.681, -4.994], [-1.573, 5.109, -3.178], [-1.573, 3.217, -3.178], [-4.718, 5.109, -3.178], [-1.573, 8.314, -3.178], [1.573, 5.109, -3.178], [1.573, 3.217, -3.178], [-3.145, 2.55, -2.27], [0.0, 5.681, -2.27], [-3.145, 7.647, -2.27], [-3.145, 5.681, -2.27], [0.0, 2.55, -2.27], [0.0, 0.584, -2.27], [0.0, 5.109, -0.454], [0.0, 3.217, -0.454], [-3.145, 5.109, -0.454], [-3.145, 3.217, -0.454], [0.0, 0.012, -0.454], [-3.145, 8.314, -0.454], [-1.573, 2.55, 0.454], [1.573, 5.681, 0.454], [-1.573, 7.647, 0.454], [-1.573, 5.681, 0.454], [1.573, 2.55, 0.454], [-4.718, 5.681, 0.454], [1.573, 5.109, 2.27], [1.573, 3.217, 2.27], [-1.573, 5.109, 2.27], [-1.573, 3.217, 2.27], [-4.718, 5.109, 2.27], [-1.573, 8.314, 2.27], [0.0, 2.55, 3.178], [0.0, 0.584, 3.178], [-3.145, 2.55, 3.178], [0.0, 5.681, 3.178], [-3.145, 7.647, 3.178], [-3.145, 5.681, 3.178], [0.0, 0.012, 4.994], [-3.145, 8.314, 4.994], [0.0, 5.109, 4.994], [0.0, 3.217, 4.994], [-3.145, 5.109, 4.994], [-3.145, 3.217, 4.994], [1.572, 2.551, 5.896], [-4.719, 5.684, 5.902], [-1.571, 2.551, 5.894], [1.57, 5.685, 5.902], [-1.573, 7.649, 5.898], [-1.571, 5.684, 5.903], [-1.567, 5.112, 7.704], [-4.717, 5.112, 7.706], [1.566, 5.109, 7.705], [-1.57, 8.314, 7.734], [-1.567, 3.22, 7.722], [1.568, 3.214, 7.729], [-3.137, 5.69, 8.603], [-0.01, 0.588, 8.602], [-3.15, 7.645, 8.619], [0.011, 7.644, 8.611], [-0.001, 5.68, 8.638], [-0.002, 2.551, 8.629], [-3.135, 5.134, 10.403], [-3.157, 10.193, 10.389], [-3.106, 3.243, 10.436], [-3.172, 8.306, 10.472], [0.004, 5.117, 10.451], [0.0, 3.226, 10.482], [-4.734, 5.674, 11.207], [-1.571, 5.777, 11.292], [1.587, 5.704, 11.307], [-1.547, 7.741, 11.342], [-4.734, 7.584, 11.413], [-1.568, 2.556, 11.4], [-4.848, 4.636, 13.178], [-1.798, 5.431, 13.412], [1.848, 5.122, 13.381], [-3.727, 7.398, 13.946], [-2.778, 2.843, 13.736], [-0.052, 3.101, 13.705], [-1.718, 8.528, 15.586], [0.131, 0.98, 15.612], [0.111, 5.758, 15.449], [-3.373, 5.907, 16.368], [0.519, 3.472, 16.93], [-3.201, 8.692, 17.972], [-2.19, 3.405, 16.61], [1.456, 5.933, 18.088], [-1.146, 6.845, 17.805], [-5.192, 6.272, 18.397], [-0.948, 9.102, 19.7], [-1.335, 3.952, 19.252], [1.321, 3.757, 20.178], [-3.141, 6.606, 20.319], [-0.574, 1.513, 20.642], [-0.353, 6.426, 20.467]]}, "structure_relaxed_in_r2scan": {"lattice_angstrom": [[3.145, 5.098, 0.0], [-6.291, 5.098, 0.0], [-2.424, 3.208, 38.953]], "species": ["Au", "Au", "Au", "Sn", "Au", "Au", "Au", "Au", "Au", "Sn", "Sn", "Au", "N", "N", "Al", "Al", "Al", "N", "Ga", "N", "N", "Ga", "N", "Ga", "N", "Al", "Al", "N", "N", "Al", "N", "N", "N", "Ga", "Ga", "Ga", "Al", "N", "Al", "N", "Al", "N", "Ga", "N", "Ga", "N", "Ga", "N", "Al", "N", "Al", "N", "Al", "N", "Ga", "N", "Ga", "N", "Ga", "N", "Al", "N", "Al", "N", "Al", "N", "Ga", "N", "Ga", "N", "Ga", "N", "Al", "N", "Al", "N", "Al", "N", "Ga", "N", "Ga", "N", "Ga", "N", "Al", "N", "Al", "N", "Al", "N", "Ga", "N", "Ga", "N", "Ga", "N", "Al", "Al", "Al", "N", "N", "N", "N", "N", "Ga", "Ga", "N", "Ga", "Al", "Al", "N", "N", "Al", "N", "N", "N", "N", "Ga", "Ga", "Ga", "Au", "Sn", "Sn", "Au", "Au", "Au", "Au", "Au", "Au", "Sn", "Au", "Au", "Au", "Sn", "Au", "Au", "Au", "Au", "Au", "Sn", "Au", "Au"], "cartesian_positions_angstrom": [[-0.657, 6.607, -16.677], [-4.625, 6.065, -16.613], [-1.065, 1.452, -16.322], [-3.048, 9.058, -15.966], [-2.545, 4.09, -16.237], [0.338, 4.018, -16.004], [-1.063, 5.24, -13.819], [-3.819, 5.664, -13.78], [1.654, 5.712, -13.507], [-0.178, 7.935, -13.532], [0.384, 2.555, -13.516], [-2.967, 8.349, -13.445], [0.026, 3.193, -11.385], [-3.152, 3.247, -11.374], [-0.02, 5.074, -11.35], [-3.176, 5.127, -11.323], [-3.216, 10.198, -11.246], [-3.136, 8.358, -11.242], [-1.575, 2.558, -10.494], [-1.591, 5.695, -10.449], [-4.754, 5.704, -10.438], [-1.562, 7.658, -10.447], [1.513, 5.703, -10.381], [-4.715, 7.658, -10.437], [-1.573, 3.216, -8.655], [-1.58, 5.108, -8.62], [-4.73, 5.104, -8.608], [-1.564, 8.311, -8.619], [1.565, 3.213, -8.612], [1.55, 5.104, -8.582], [-3.153, 5.684, -7.721], [-0.01, 0.583, -7.71], [-0.018, 5.686, -7.703], [-0.012, 2.548, -7.72], [0.006, 7.65, -7.72], [-3.145, 7.648, -7.718], [-3.146, 5.108, -5.898], [-3.142, 3.214, -5.904], [-0.0, 0.008, -5.892], [-3.145, 8.309, -5.902], [-0.004, 5.106, -5.891], [-0.002, 3.212, -5.904], [-1.573, 7.647, -4.994], [-1.573, 5.681, -4.994], [1.573, 2.55, -4.994], [-4.718, 5.681, -4.994], [-1.573, 2.55, -4.994], [1.573, 5.681, -4.994], [-1.573, 5.109, -3.178], [-1.573, 3.217, -3.178], [-4.718, 5.109, -3.178], [-1.573, 8.314, -3.178], [1.573, 5.109, -3.178], [1.573, 3.217, -3.178], [-3.145, 2.55, -2.27], [0.0, 5.681, -2.27], [-3.145, 7.647, -2.27], [-3.145, 5.681, -2.27], [0.0, 2.55, -2.27], [0.0, 0.584, -2.27], [0.0, 5.109, -0.454], [0.0, 3.217, -0.454], [-3.145, 5.109, -0.454], [-3.145, 3.217, -0.454], [0.0, 0.012, -0.454], [-3.145, 8.314, -0.454], [-1.573, 2.55, 0.454], [1.573, 5.681, 0.454], [-1.573, 7.647, 0.454], [-1.573, 5.681, 0.454], [1.573, 2.55, 0.454], [-4.718, 5.681, 0.454], [1.573, 5.109, 2.27], [1.573, 3.217, 2.27], [-1.573, 5.109, 2.27], [-1.573, 3.217, 2.27], [-4.718, 5.109, 2.27], [-1.573, 8.314, 2.27], [0.0, 2.55, 3.178], [0.0, 0.584, 3.178], [-3.145, 2.55, 3.178], [0.0, 5.681, 3.178], [-3.145, 7.647, 3.178], [-3.145, 5.681, 3.178], [0.0, 0.012, 4.994], [-3.145, 8.314, 4.994], [0.0, 5.109, 4.994], [0.0, 3.217, 4.994], [-3.145, 5.109, 4.994], [-3.145, 3.217, 4.994], [1.573, 2.551, 5.899], [-4.718, 5.686, 5.895], [-1.571, 2.551, 5.898], [1.57, 5.686, 5.895], [-1.572, 7.651, 5.902], [-1.569, 5.688, 5.896], [-1.559, 5.114, 7.705], [-4.713, 5.116, 7.706], [1.57, 5.111, 7.704], [-1.562, 8.318, 7.728], [-1.558, 3.22, 7.717], [1.577, 3.217, 7.721], [-3.128, 5.694, 8.589], [-0.007, 0.593, 8.589], [-3.141, 7.647, 8.621], [0.02, 7.649, 8.621], [0.008, 5.688, 8.63], [0.008, 2.554, 8.633], [-3.124, 5.139, 10.4], [-3.15, 10.198, 10.39], [-3.083, 3.248, 10.435], [-3.157, 8.31, 10.455], [0.017, 5.126, 10.455], [0.027, 3.235, 10.462], [-4.723, 5.671, 11.182], [-1.558, 5.784, 11.303], [1.6, 5.716, 11.305], [-1.532, 7.751, 11.348], [-4.714, 7.576, 11.399], [-1.533, 2.574, 11.411], [-4.849, 4.584, 13.176], [-1.878, 5.417, 13.424], [1.819, 5.161, 13.414], [-3.713, 7.472, 13.837], [-2.777, 2.804, 13.749], [-0.065, 3.098, 13.705], [-1.805, 8.422, 15.66], [0.321, 0.881, 15.507], [0.056, 5.762, 15.478], [-3.302, 5.871, 16.437], [0.504, 3.359, 16.737], [-3.333, 8.52, 18.184], [-2.244, 3.31, 16.646], [1.38, 5.713, 18.089], [-1.102, 6.876, 17.943], [-5.274, 6.151, 18.333], [-0.907, 9.105, 19.76], [-1.322, 4.143, 19.18], [1.244, 3.943, 20.418], [-3.305, 6.63, 20.403], [-0.706, 1.68, 20.538], [-0.475, 6.444, 20.658]]}}, {"contact_face": "(10-11)", "contact_strains_percent": [-0.5, -7.0], "area_angstrom2": 48.1, "formula": "Al27Au26Ga27N54Sn9", "electron_barrier_eV": 1.81, "hole_barrier_eV": 2.37, "interface_energy_J_per_m2": 1.12, "rough_electron_barrier_at_the_opposite_face_eV": 1.66, "k_mesh": [6, 4, 1], "largest_force_eV_per_angstrom": 0.083, "relaxation_settled": true, "thickest_mixed_layer_angstrom": 0.0, "contact_atoms": 35, "contact_atoms_over_3.6_angstrom_from_the_semiconductors": 23, "structure_from_the_learned_potential": {"lattice_angstrom": [[0.0, 5.098, 0.0], [-9.436, 0.0, 0.0], [0.609, -1.437, 39.222]], "species": ["Au", "Au", "Sn", "Au", "Au", "Au", "Au", "Sn", "Au", "Sn", "Sn", "N", "N", "Al", "N", "Al", "Al", "Ga", "Ga", "Ga", "N", "N", "N", "N", "N", "N", "Al", "Al", "Al", "N", "N", "N", "Ga", "Ga", "Ga", "Al", "N", "Al", "N", "Al", "N", "Ga", "N", "Ga", "N", "Ga", "N", "Al", "N", "Al", "N", "Al", "N", "Ga", "N", "Ga", "N", "Ga", "N", "Al", "N", "Al", "N", "Al", "N", "Ga", "N", "Ga", "N", "Ga", "N", "Al", "N", "Al", "N", "Al", "N", "Ga", "N", "Ga", "N", "Ga", "N", "Al", "N", "Al", "N", "Al", "N", "Ga", "N", "Ga", "N", "Ga", "N", "Al", "Al", "Al", "N", "N", "N", "Ga", "N", "N", "N", "Ga", "Ga", "Al", "Al", "Al", "N", "N", "N", "N", "N", "N", "Ga", "Ga", "Ga", "Sn", "Sn", "Au", "Sn", "Au", "Au", "Au", "Au", "Au", "Au", "Au", "Au", "Au", "Au", "Au", "Au", "Sn", "Sn", "Au", "Au", "Au", "Au", "Au", "Au"], "cartesian_positions_angstrom": [[-1.009, 3.661, -16.104], [-5.76, 1.553, -16.883], [-8.223, 5.266, -16.533], [-3.124, 1.796, -15.929], [-5.738, 4.103, -15.608], [-7.921, 0.276, -13.643], [-1.478, 0.397, -13.624], [-3.125, 3.092, -13.536], [-4.437, 0.499, -13.568], [0.04, 2.823, -13.549], [-6.323, 2.552, -13.482], [-6.287, 3.204, -11.396], [-3.138, 3.22, -11.344], [-6.292, 5.081, -11.355], [-0.002, 3.199, -11.373], [-3.152, 5.102, -11.279], [-9.439, 5.08, -11.33], [-4.719, 2.546, -10.459], [-7.864, 2.543, -10.462], [-1.566, 2.543, -10.457], [-7.86, 0.584, -10.44], [-1.569, 0.588, -10.425], [-4.738, 0.587, -10.42], [-4.722, 3.207, -8.647], [-7.861, 3.207, -8.652], [-1.571, 3.206, -8.643], [-7.861, 5.098, -8.601], [-4.725, 5.096, -8.589], [-1.57, 5.096, -8.59], [-9.434, 0.58, -7.718], [-3.148, 0.579, -7.719], [-6.295, 0.579, -7.714], [-9.434, 2.544, -7.718], [-3.147, 2.545, -7.718], [-6.292, 2.543, -7.716], [-6.291, 0.008, -5.888], [-6.291, 3.212, -5.913], [-3.145, 0.008, -5.889], [-3.146, 3.211, -5.914], [-9.435, 0.007, -5.89], [-9.436, 3.211, -5.914], [-7.864, 2.55, -4.994], [-7.864, 0.584, -4.994], [-4.718, 2.55, -4.994], [-4.718, 0.584, -4.994], [-1.573, 2.55, -4.994], [-1.573, 0.584, -4.994], [-4.718, 0.012, -3.178], [-4.718, 3.217, -3.178], [-1.573, 0.012, -3.178], [-1.573, 3.217, -3.178], [-7.864, 0.012, -3.178], [-7.864, 3.217, -3.178], [-6.291, 2.55, -2.27], [-6.291, 0.584, -2.27], [-3.145, 2.55, -2.27], [-3.145, 0.584, -2.27], [-9.436, 2.55, -2.27], [-9.436, 0.584, -2.27], [-3.145, 0.012, -0.454], [-3.145, 3.217, -0.454], [-9.436, 0.012, -0.454], [-9.436, 3.217, -0.454], [-6.291, 0.012, -0.454], [-6.291, 3.217, -0.454], [-4.718, 2.55, 0.454], [-4.718, 0.584, 0.454], [-1.573, 2.55, 0.454], [-1.573, 0.584, 0.454], [-7.864, 2.55, 0.454], [-7.864, 0.584, 0.454], [-1.573, 0.012, 2.27], [-1.573, 3.217, 2.27], [-7.864, 0.012, 2.27], [-7.864, 3.217, 2.27], [-4.718, 0.012, 2.27], [-4.718, 3.217, 2.27], [-3.145, 2.55, 3.178], [-3.145, 0.584, 3.178], [-9.436, 2.55, 3.178], [-9.436, 0.584, 3.178], [-6.291, 2.55, 3.178], [-6.291, 0.584, 3.178], [-9.436, 0.012, 4.994], [-9.436, 3.217, 4.994], [-6.291, 0.012, 4.994], [-6.291, 3.217, 4.994], [-3.145, 0.012, 4.994], [-3.145, 3.217, 4.994], [-1.572, 2.552, 5.896], [-1.572, 0.588, 5.907], [-7.866, 2.552, 5.891], [-7.863, 0.589, 5.904], [-4.717, 2.552, 5.891], [-4.718, 0.589, 5.904], [-7.861, 5.112, 7.705], [-4.714, 5.113, 7.705], [-1.568, 5.109, 7.71], [-4.72, 3.219, 7.724], [-7.876, 3.219, 7.723], [-1.574, 3.215, 7.732], [-6.301, 2.55, 8.594], [-6.287, 0.592, 8.618], [-3.14, 0.585, 8.623], [-9.429, 0.582, 8.626], [-3.149, 2.546, 8.612], [-0.004, 2.543, 8.624], [-3.136, 5.106, 10.426], [-6.276, 5.126, 10.425], [-9.417, 5.1, 10.428], [-6.319, 3.243, 10.43], [-3.164, 3.221, 10.468], [-0.024, 3.214, 10.477], [-1.546, 0.574, 11.287], [-4.696, 0.613, 11.29], [-7.848, 0.621, 11.295], [-4.757, 2.553, 11.306], [-1.6, 2.521, 11.379], [-7.876, 2.568, 11.374], [-1.554, 0.082, 13.432], [-7.643, 0.312, 13.472], [-6.071, 2.924, 13.576], [-4.59, 0.528, 13.562], [-2.513, 2.674, 13.786], [-8.928, 2.991, 13.792], [-9.4, 0.849, 15.597], [-4.394, 3.668, 15.68], [-6.641, 5.266, 16.337], [-1.902, 2.645, 16.559], [-4.076, 1.06, 16.974], [-8.739, 3.463, 16.69], [-1.535, 5.169, 17.916], [-6.235, 2.75, 17.69], [-3.721, 3.599, 18.605], [-8.463, 1.122, 18.369], [-5.766, 5.433, 19.27], [-1.195, 2.628, 19.513], [-3.045, 0.676, 20.388], [-8.017, 3.736, 19.722], [-0.575, 4.784, 21.458], [-5.347, 2.696, 20.763], [-2.82, 3.05, 21.942], [-7.747, 1.286, 21.354]]}, "structure_relaxed_in_r2scan": {"lattice_angstrom": [[0.0, 5.098, 0.0], [-9.436, 0.0, 0.0], [0.682, -1.47, 39.301]], "species": ["Au", "Au", "Sn", "Au", "Au", "Au", "Au", "Sn", "Au", "Sn", "Sn", "N", "N", "Al", "N", "Al", "Al", "Ga", "Ga", "Ga", "N", "N", "N", "N", "N", "N", "Al", "Al", "Al", "N", "N", "N", "Ga", "Ga", "Ga", "Al", "N", "Al", "N", "Al", "N", "Ga", "N", "Ga", "N", "Ga", "N", "Al", "N", "Al", "N", "Al", "N", "Ga", "N", "Ga", "N", "Ga", "N", "Al", "N", "Al", "N", "Al", "N", "Ga", "N", "Ga", "N", "Ga", "N", "Al", "N", "Al", "N", "Al", "N", "Ga", "N", "Ga", "N", "Ga", "N", "Al", "N", "Al", "N", "Al", "N", "Ga", "N", "Ga", "N", "Ga", "N", "Al", "Al", "Al", "N", "N", "N", "Ga", "N", "N", "N", "Ga", "Ga", "Al", "Al", "Al", "N", "N", "N", "N", "N", "N", "Ga", "Ga", "Ga", "Sn", "Sn", "Au", "Sn", "Au", "Au", "Au", "Au", "Au", "Au", "Au", "Au", "Au", "Au", "Au", "Au", "Sn", "Sn", "Au", "Au", "Au", "Au", "Au", "Au"], "cartesian_positions_angstrom": [[-0.943, 3.642, -16.138], [-5.807, 1.63, -16.819], [-8.214, 5.303, -16.552], [-3.151, 1.948, -16.086], [-5.632, 4.217, -15.554], [-7.757, 0.242, -13.611], [-1.254, 0.38, -13.638], [-3.078, 3.131, -13.581], [-4.141, 0.58, -13.629], [0.095, 2.848, -13.585], [-6.265, 2.547, -13.516], [-6.281, 3.207, -11.391], [-3.134, 3.242, -11.345], [-6.344, 5.084, -11.337], [0.009, 3.208, -11.371], [-3.176, 5.12, -11.281], [-9.448, 5.088, -11.32], [-4.714, 2.554, -10.481], [-7.861, 2.548, -10.47], [-1.566, 2.554, -10.477], [-7.89, 0.593, -10.393], [-1.588, 0.6, -10.411], [-4.768, 0.596, -10.415], [-4.722, 3.211, -8.641], [-7.862, 3.21, -8.636], [-1.57, 3.212, -8.636], [-7.873, 5.104, -8.596], [-4.736, 5.104, -8.605], [-1.579, 5.105, -8.604], [-9.445, 0.585, -7.701], [-3.156, 0.584, -7.712], [-6.3, 0.584, -7.699], [-9.437, 2.547, -7.726], [-3.147, 2.549, -7.731], [-6.291, 2.546, -7.725], [-6.292, 0.008, -5.894], [-6.291, 3.211, -5.904], [-3.147, 0.008, -5.9], [-3.146, 3.21, -5.907], [-9.438, 0.008, -5.895], [-9.436, 3.211, -5.904], [-7.864, 2.55, -4.994], [-7.864, 0.584, -4.994], [-4.718, 2.55, -4.994], [-4.718, 0.584, -4.994], [-1.573, 2.55, -4.994], [-1.573, 0.584, -4.994], [-4.718, 0.012, -3.178], [-4.718, 3.217, -3.178], [-1.573, 0.012, -3.178], [-1.573, 3.217, -3.178], [-7.864, 0.012, -3.178], [-7.864, 3.217, -3.178], [-6.291, 2.55, -2.27], [-6.291, 0.584, -2.27], [-3.145, 2.55, -2.27], [-3.145, 0.584, -2.27], [-9.436, 2.55, -2.27], [-9.436, 0.584, -2.27], [-3.145, 0.012, -0.454], [-3.145, 3.217, -0.454], [-9.436, 0.012, -0.454], [-9.436, 3.217, -0.454], [-6.291, 0.012, -0.454], [-6.291, 3.217, -0.454], [-4.718, 2.55, 0.454], [-4.718, 0.584, 0.454], [-1.573, 2.55, 0.454], [-1.573, 0.584, 0.454], [-7.864, 2.55, 0.454], [-7.864, 0.584, 0.454], [-1.573, 0.012, 2.27], [-1.573, 3.217, 2.27], [-7.864, 0.012, 2.27], [-7.864, 3.217, 2.27], [-4.718, 0.012, 2.27], [-4.718, 3.217, 2.27], [-3.145, 2.55, 3.178], [-3.145, 0.584, 3.178], [-9.436, 2.55, 3.178], [-9.436, 0.584, 3.178], [-6.291, 2.55, 3.178], [-6.291, 0.584, 3.178], [-9.436, 0.012, 4.994], [-9.436, 3.217, 4.994], [-6.291, 0.012, 4.994], [-6.291, 3.217, 4.994], [-3.145, 0.012, 4.994], [-3.145, 3.217, 4.994], [-1.574, 2.55, 5.905], [-1.572, 0.588, 5.895], [-7.867, 2.549, 5.9], [-7.865, 0.588, 5.892], [-4.719, 2.55, 5.903], [-4.718, 0.589, 5.893], [-7.871, 5.111, 7.708], [-4.721, 5.112, 7.71], [-1.573, 5.11, 7.713], [-4.731, 3.216, 7.718], [-7.889, 3.217, 7.712], [-1.586, 3.214, 7.723], [-6.317, 2.55, 8.61], [-6.298, 0.594, 8.596], [-3.144, 0.589, 8.601], [-9.437, 0.588, 8.613], [-3.16, 2.546, 8.63], [-0.019, 2.547, 8.639], [-3.149, 5.109, 10.42], [-6.29, 5.122, 10.418], [-9.435, 5.108, 10.435], [-6.356, 3.238, 10.42], [-3.187, 3.223, 10.456], [-0.053, 3.222, 10.463], [-1.565, 0.592, 11.272], [-4.71, 0.614, 11.244], [-7.858, 0.622, 11.285], [-4.779, 2.552, 11.314], [-1.626, 2.549, 11.4], [-7.914, 2.574, 11.383], [-1.624, 0.198, 13.45], [-7.642, 0.276, 13.475], [-5.829, 2.934, 13.589], [-4.63, 0.445, 13.551], [-2.218, 2.774, 13.864], [-8.666, 2.897, 13.837], [-9.347, 0.787, 15.631], [-4.278, 3.676, 15.79], [-6.627, 5.2, 16.411], [-1.845, 2.588, 16.615], [-4.092, 1.102, 16.825], [-8.694, 3.405, 16.679], [-1.578, 5.113, 17.838], [-6.222, 2.683, 17.725], [-3.703, 3.551, 18.757], [-8.53, 1.121, 18.446], [-5.654, 5.473, 19.308], [-1.086, 2.778, 19.534], [-2.953, 0.79, 20.296], [-7.871, 3.774, 19.754], [-0.491, 4.807, 21.444], [-5.308, 2.69, 20.916], [-2.718, 3.117, 21.955], [-7.674, 1.285, 21.354]]}}], "notes_on_the_results": {"notes": ["the search could add or remove atoms at the chemical potentials given, as if from a reservoir, and the interface energy includes what that gained; had the two crystals been their only source, with pure elements left over or the alloy's proportions shifted, the same cells would give 1.25 J/m², or less if those elements reacted in turn", "in cell 3 the thin contact has sheared, changed its structure or lost its order, as most atoms in its middle have left its crystal's sites, and the interface energy includes what that gained"]}, "run_times": ["structure search with the learned potential PET-MAD, 5 runs (142 to 150 atoms): 570 to 626 s each on 16 vCPUs (AMD EPYC).", "r²SCAN relaxation in our DFT code, 3 runs (143 to 150 atoms): 397 to 516 s each on 16 vCPUs (AMD EPYC).", "r²SCAN single point in our DFT code (150 atoms): 1,049 s on 16 vCPUs (AMD EPYC).", "r²SCAN single point in our DFT code, 2 runs (143 to 149 atoms): 328 to 378 s each on 16 vCPUs (AMD EPYC, Intel Xeon).", "structure search with the learned potential PET-MAD (142 atoms): 877 s on 16 vCPUs (AMD EPYC).", "r²SCAN relaxation of a contact's cell in our DFT code (142 atoms): 162 s on 16 vCPUs (Intel Xeon).", "r²SCAN single point of a contact's cell in our DFT code (142 atoms): 166 s on 16 vCPUs (Intel Xeon).", "r²SCAN single point of the bulk semiconductor in our DFT code (4 atoms): 4 s on 16 vCPUs (AMD EPYC).", "r²SCAN single points of the bulk references in our DFT code, 4 runs (1 to 6 atoms): 5 to 16 s each on 8 vCPUs (AMD EPYC, Intel Xeon).", "r²SCAN single points of the bulk references in our DFT code, 3 runs (1 to 4 atoms): 4 to 7 s each on 16 vCPUs (AMD EPYC)."]}